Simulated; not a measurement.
{"formula": "FePdTeO6", "space_group": "C2", "property": "relaxed structure and formation energy", "method": {"name": "r²SCAN+U (U = 2.5 eV on Fe)", "program": "dft", "known_error": "On oxides and halides with a U in our tests, it missed measured formation enthalpies by 0.03 eV per atom and volumes by 1% on average. Its competing phases and elements may have used any of our builds. Put on one zero, their energies agreed within 0.13 meV per atom in nine of ten, but about one magnetic run in fifty ended in another state."}, "notes": ["A learned potential took the relaxation's first steps, and DFT finished it. No distortion of lower symmetry was looked for, except any that an order of spins or orbitals brings, so the crystal may be unstable against one.", "The values with spin–orbit coupling rest on a further run, with no atom moved and the spins started along c. All the others leave it out.", "The hull is built from a list of measured and predicted phases of these elements, in the same method. Most of those were relaxed by a learned potential and then loosely by DFT, which in a few left the potential's cell as it was.", "The energies of the metals with a U, and of O₂, F₂ and Cl₂, each have a shift that is fitted to measured formation enthalpies.", "A label such as O1 counts that element's sites, in the structure's order.", "The crystal's structure is within 0.1 Å of space group P312.", "Our list of phases has no other structure of this formula, so none was compared.", "Its gap is called direct or indirect in the zone of the magnetic cell, which is 4 times as large as the crystal's primitive cell and folds its bands.", "In our tests on oxides, the gap in r²SCAN with a U missed measured ones by 0.5 eV on average, and was about as often too wide as too narrow.", "r²SCAN+U can choose the wrong magnetic order, or give one to a crystal that really has none.", "With a U, an order of the d orbitals can distort a crystal far more than it really does."], "caution": "Some of these results are doubtful; see the notes after them.", "values": {"formation_energy_eV_per_atom": -1.085, "energy_above_hull_meV_per_atom": 66, "band_gap_eV": 0.9, "gap_is_direct": false, "least_direct_gap_eV": 0.92, "density_g_per_cm3": 6.27, "volume_Å3_per_atom": 11.35, "magnetic_order": "antiferromagnetic", "kind_of_order_is_decided_in_this_method": true, "net_moment_μB_per_formula_unit": 0.0, "formation_energy_with_spin_orbit_eV_per_atom": -1.079, "band_gap_with_spin_orbit_eV": 0.89, "dimensions_of_bonding": 3, "is_polar": false, "nearest_neighbours_Å": {"Te–O": 1.94, "Pd–O": 2.0, "Fe–O": 2.15}, "neighbours": {"Fe": "6 O (4 at 2.15 and 2 at 2.17 Å) [FeO₆ octahedron]", "Pd": "6 O at 2.00 Å [PdO₆ octahedron, angles 82 to 95°]", "Te": "6 O at 1.94 Å [TeO₆ octahedron, angles 85 to 93°]", "O1": "1 Te at 1.94 Å, 1 Pd at 2.00 Å and 1 Fe at 2.15 Å", "O2": "1 Te at 1.94 Å, 1 Pd at 2.00 Å and 1 Fe at 2.17 Å", "O3": "1 Te at 1.94 Å, 1 Pd at 2.00 Å and 1 Fe at 2.15 Å"}, "shortest_distances_of_other_pairs_Å": {"Fe–Pd": 3.71}, "lowest_mixture_of_other_formulas": [{"formula": "Fe2TeO6", "space_group": "P4_2/mnm", "share_of_atoms": 0.5, "formation_energy_eV_per_atom": -1.507, "structure_is_from": "the Materials Project"}, {"formula": "Pd2O3", "space_group": "Cmmm", "share_of_atoms": 0.278, "formation_energy_eV_per_atom": -0.599, "structure_is_from": "OQMD"}, {"formula": "TeO3", "space_group": "R-3c", "share_of_atoms": 0.222, "formation_energy_eV_per_atom": -1.043, "structure_is_from": "the Materials Project"}], "energy_above_that_mixture_meV_per_atom": 66}, "structure": {"cell": {"a": 5.106, "b": 8.809, "c": 4.541, "beta": 90.26}, "sites": [["Fe", "2a", 0, 0, 0], ["Pd", "2b", 0, 0.6677, 0.5], ["Te", "2b", 0, 0.3338, 0.5], ["O", "4c", 0.1503, 0.4964, 0.734], ["O", "4c", 0.1703, 0.1779, 0.7333], ["O", "4c", 0.1839, 0.828, 0.7347]], "relaxed_in": "r²SCAN+U (U = 2.5 eV on Fe)", "before_relaxation": {"source": "a calculated one, made by putting other elements into a structure from the Materials Project or the Crystallography Open Database and relaxing it with the learned potential PET-OMat", "space_group": "P312", "cell": {"a": 5.159, "c": 4.632}, "sites": [["Fe", "1a", 0, 0, 0], ["Pd", "1d", "1/3", "2/3", 0.5], ["Te", "1f", "2/3", "1/3", 0.5], ["O", "6l", 0.3571, 0.0071, 0.7333]]}}, "notes_on_the_results": {"notes": ["The crystal's relaxation began in space group P312 with 9 atoms in the primitive cell, and didn't keep that symmetry.", "Through its 6 O, Fe shares corners with 6 Pd and 6 Te. Through its 6 O, Pd shares edges with 3 Te, and corners with 6 Fe. Through its 6 O, Te shares edges with 3 Pd, and corners with 6 Fe.", "The formation energy is relative to Fe's fitted energy, fcc Pd (ferromagnetic in r²SCAN, unlike the real metal; the moments lower that metal by about 10 meV per Pd atom), trigonal Te and O₂'s fitted energy.", "Occupations of the d shells' natural orbitals, out of 1 for each spin, with U = 2.5 eV on Fe: Fe, majority 1.00 × 2, 0.99, 0.98 × 2 and minority 0.94, 0.10, 0.09, 0.03, 0.02.", "The electrons with a U may settle in several states, and this is the lowest that a search found in this cell. The orbitals with a U have less symmetry than the starting structure, and the atoms were free to follow."]}, "run_times": {"relaxation_and_ground_state": ["r²SCAN+U single point (9 atoms, 96 k-points, spin-polarised): 32 s on 4 vCPUs (Intel Xeon).", "r²SCAN+U search for the lowest filling of the orbitals, 3 runs (spin-polarised, light settings): from 64 s to 1.9 min (both of those: 9 atoms, 36 k-points) on 4 vCPUs (Intel Xeon), summing to 4.2 min.", "r²SCAN+U single point, 15 runs: from 12 s (9 atoms, 192 k-points, light settings) to 74 s (36 atoms, 16 k-points, spin-polarised, light settings) on 4 vCPUs (Intel Xeon), summing to 7.3 min.", "r²SCAN+U single point, 8 runs (spin-polarised): from 10 s (18 atoms, 96 k-points, light settings) to 76 s (36 atoms, 128 k-points) on 16 vCPUs, summing to 4.2 min.", "r²SCAN+U relaxation, 6 runs (spin-polarised): from 11 s (9 atoms, 192 k-points, 4 steps) to 30 s (9 atoms, 360 k-points, 2 steps) on 16 vCPUs, summing to 2.0 min.", "r²SCAN+U single point with band energies, 3 runs (36 atoms, spin-polarised): from 32 s (32 k-points, bands at 13 k-points) to 2.4 min (128 k-points, bands at 21 k-points) on 16 vCPUs, summing to 5.2 min.", "r²SCAN+U+SOC single point with band energies (36 atoms, 32 k-points, bands at 13 k-points): 2.2 min on 16 vCPUs (Intel Xeon).", "Together these used 4.4 vCPU-hours."]}}